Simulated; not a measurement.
{"formula": "YOF", "space_group": "Pnma", "property": "refractive index and optical absorption", "method": {"name": "r²SCAN by independent particles, moved to HSE06's gap, without excitons, local fields, phonons or spin–orbit coupling", "program": "dft", "known_error": "In our tests on 54 crystals with direct gaps over 1.2 eV, it missed the refractive index measured below the gap by 3% on average, while Abbe numbers were about a quarter too high, and absorption near the edge was often only half the measured."}, "notes": ["The onsets share the error of HSE06's gap. In our tests on 19 crystals other than halides to which it gave over 6 eV, HSE06 missed the measured gap, mostly an edge of absorption, by 0.65 eV on average, and was usually too narrow.", "Coordinates of k are in the reciprocal axes of the conventional cell.", "The remaining notes are on the crystal's structure and ground state.", "The gap in r²SCAN is typically 20 to 30% too narrow, by our tests."], "values": {"refractive_index_at_long_wavelengths": 1.78, "electronic_permittivity": 3.16, "refractive_index_at_589_nm": 1.8, "refractive_index_at_589_nm_by_polarisation": {"along a": 1.79, "along b": 1.82, "along c": 1.78}, "birefringence_at_long_wavelengths": 0.035, "birefringence_at_589_nm": 0.037, "abbe_number": 58, "onset_of_direct_absorption_at_1_per_μm_eV": 7.25, "onset_above_band_gap_eV": 0.04, "onset_of_direct_absorption_at_10_per_μm_eV": 7.39, "direct_absorption_at_589_nm_per_μm": 0, "efficiency_of_an_ideal_solar_cell_0.5_μm_thick_by_direct_absorption_percent": 0.0}, "measured": ["Measured on YOF (orthorhombic): refractive index 1.76 (at 589 nm)."], "structure": {"cell": {"a": 7.617, "b": 3.798, "c": 5.41}, "sites": [["Y", "4c", 0.128, 0.25, 0.2118], ["O", "4c", 0.3605, 0.25, 0.4831], ["F", "4c", 0.3939, 0.25, 0.9834]], "relaxed_in": "r²SCAN", "starting_structure": "a calculated one from the Open Quantum Materials Database"}, "ground_state": {"method": "r²SCAN", "program": "dft", "energy_above_hull_meV_per_atom": 13, "magnetic_order": "none"}, "notes_on_the_results": {"notes": ["Every transition is moved up by 1.07 eV, which makes the least direct gap 7.25 eV, as in HSE06. The band gap in HSE06 is 7.20 eV, and without phonons nothing is absorbed between the two.", "The transition across r²SCAN's least direct gap, at a point near k = (0, 0.46, 0.4), is weak: its Kane energy 2|p|²/m is 0.20 eV, as a mean over polarisations (0.54 along a, 0.02 along b and 0.04 along c). Several states lie at each end, and the Kane energy is summed over those at one end. The first transition at that point whose mean Kane energy is 1 eV or more lies 0.32 eV higher.", "The polarisations' onsets lie close together: their spread, from where one reaches 1 per μm to where all do, is 0.04 eV.", "Up to 14 eV, the mean ε₂, smoothed, has peaks of 4.0 at 9.3 eV, 5.0 at 10.7 eV and 5.5 at 12.0 eV.", "The remaining notes are on the crystal's structure and ground state.", "The crystal lies 13 meV per atom above another structure of this formula, a measured one (COD 2106385) in space group R-3m."]}, "run_times": {"this_property": ["HSE06 single point with band energies (12 atoms, 32 k-points, bands at 4 k-points): 12 s on 16 vCPUs (AMD EPYC).", "r²SCAN single point with independent-particle optics, 2 runs (12 atoms, 108 k-points): 11 s (1 k-point for the optics, 45 empty bands) and 90 s (58 empty bands) on 4 vCPUs (AMD EPYC).", "Together these used 9.9 vCPU-minutes."]}}